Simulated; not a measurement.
{"formula": "Mg5Te4S", "space_group": "I-4m2", "property": "Seebeck coefficient against doping and temperature", "of": {"carriers": "electrons"}, "method": {"name": "Boltzmann equation at a constant relaxation time, on HSE06's bands with spin–orbit coupling, as our own script fitted them to its levels and r²SCAN's", "program": "The DFT code and BoltzTraP2 26.3.1", "known_error": "In our only tests with gaps over 1 eV in r²SCAN, on three oxides and TiCoSb, whose gaps reach 2.2 eV, it fell short of all 14 measured coefficients, typically by a third. Our checks add no k-points between the lines that a note describes, so a value can occasionally be off by several times what they show, above all where many bands cross near an edge, as in a supercell."}, "notes": ["Each mass is that of one parabolic band with as many electrons and the same conductivity or Seebeck coefficient.", "The values without an axis are for grains of all orientations side by side.", "While one sign of carrier conducts, the coefficient depends on how the relaxation time changes with energy, and not on its length. The second set of values has scattering in proportion to the density of states, which in doped crystals missed measurements by more, nearly always falling short, and sometimes had the wrong sign.", "Doping only moves the Fermi level in the static crystal's bands, which is crude at 10²¹ per cm³. Phonon drag and polarons are left out, and whether the crystal can be so doped or so heated isn't calculated.", "The remaining notes are on the crystal's structure and ground state.", "The gap in r²SCAN+rVV10 is typically 20 to 30% too narrow, by our tests.", "With spin–orbit coupling a gap in r²SCAN+rVV10 is usually too narrow, so it needn't be nearer the real one than the gap without."], "caution": "Some of these results are doubtful; see the notes after them.", "structure": {"cell": {"a": 4.467, "c": 30.93}, "sites": [["Mg", "2a", 0, 0, 0], ["Mg", "4e", 0, 0, 0.2126], ["Mg", "4e", 0, 0, 0.3932], ["Te", "4f", 0, 0.5, 0.0534], ["Te", "4f", 0, 0.5, 0.6599], ["S", "2c", 0, 0.5, 0.25]], "relaxed_in": "r²SCAN+rVV10", "starting_structure": "a calculated one, made by putting other elements into a structure from the Materials Project or the Crystallography Open Database and relaxing it with the learned potential PET-OMat"}, "values": {"net_doping_per_cm3": [1e+18, 1e+19, 1e+20, 1e+21], "seebeck_coefficient_microvolt_per_K": {"300 K": [-312, -136, -36, null], "600 K": [-405, -216, -74, null], "900 K": [-466, -272, -116, null]}, "seebeck_coefficient_with_scattering_by_density_of_states_microvolt_per_K": {"300 K": [-262, -92, 3, null], "600 K": [-346, -157, -14, null], "900 K": [-397, -203, -39, null]}, "seebeck_coefficient_by_axis_microvolt_per_K": {"a": {"300 K": [-315, -138, -45, null], "600 K": [-412, -224, -89, null], "900 K": [-479, -287, -133, null]}, "c": {"300 K": [-308, -131, -6, null], "600 K": [-390, -197, -21, null], "900 K": [-430, -234, -45, null]}}, "conductivity_over_relaxation_time_1e18_per_ohm_m_s": {"300 K": [0.11, 1.0, 7.0, null], "600 K": [0.094, 0.91, 6.5, null], "900 K": [0.08, 0.78, 5.9, null]}, "conductivity_over_relaxation_time_by_axis_1e18_per_ohm_m_s": {"a": {"300 K": [0.11, 1.0, 8.0, null], "600 K": [0.097, 0.94, 7.6, null], "900 K": [0.087, 0.85, 7.1, null]}, "c": {"300 K": [0.11, 1.0, 5.2, null], "600 K": [0.089, 0.83, 4.3, null], "900 K": [0.068, 0.64, 3.5, null]}}, "fermi_level_above_the_conduction_band_bottom_eV": {"300 K": [-0.03, 0.06, 0.26, null], "600 K": [-0.12, 0.02, 0.24, null], "900 K": [-0.23, -0.04, 0.21, null]}, "conductivity_mass_in_electron_masses": {"300 K": [0.26, 0.28, 0.4, null], "600 K": [0.3, 0.31, 0.43, null], "900 K": [0.35, 0.36, 0.48, null]}, "seebeck_mass_in_electron_masses": {"300 K": [0.24, 0.25, 0.26, null], "600 K": [0.25, 0.25, 0.28, null], "900 K": [0.27, 0.27, 0.31, null]}, "highest_power_factor_over_relaxation_time_1e10_W_per_m_K2_s": {"300 K": 1.9, "600 K": 5.0, "900 K": 12}, "doping_at_that_power_factor_per_cm3": {"300 K": 1e+19, "600 K": 4e+20, "900 K": 5e+20}, "seebeck_coefficient_at_that_power_factor_microvolt_per_K": {"300 K": -139, "600 K": -54, "900 K": -80}, "with_a_coefficient_of_at_least_100_microvolt_per_K": {"highest_power_factor_over_relaxation_time_1e10_W_per_m_K2_s": {"600 K": 4.7, "900 K": 8.1}, "doping_at_that_power_factor_per_cm3": {"600 K": 3e+19, "900 K": 6e+19}, "seebeck_coefficient_at_that_power_factor_microvolt_per_K": {"600 K": -149, "900 K": -145}}, "gap_of_these_bands_eV": 2.78}, "ground_state": {"method": "r²SCAN+rVV10", "program": "dft", "energy_above_hull_meV_per_atom": 38, "magnetic_order": "none"}, "notes_on_the_results": {"notes": ["The bands are r²SCAN's, corrected by a fit to HSE06's own levels at 36 k-points. Near the edges the fit misses a point that is left out of it by about 1 meV, on average.", "The bands have a gap of 2.78 eV, against a gap of 2.58 eV in r²SCAN with spin–orbit coupling.", "The sums count the calculated bands' states within 1.2 eV of the band edges, with BoltzTraP2's limit on the Fermi function's argument (fd._FD_XMAX) set to 60. For the second set, our script finds the mean squared velocity at each energy in bins of 0.005 meV, on up to eight randomly shifted k-meshes.", "BoltzTraP2 interpolated the bands from 331 k-points that symmetry leaves distinct, and misses further points near the edges by about 1 meV. The crystal's lattice planes lie up to 15.5 Å apart, so each k-point near a band edge was put on a line of 16 across the zone, at right angles to those planes. As a check, the sums were repeated with lines of half as many, and with a Fourier series that is smoother from one line to the next, each time with other random shifts. That changes the given tables of Seebeck coefficients and conductivities by 1% or less, with a coefficient's size taken as at least 86 μV/K and at most 500.", "A null Seebeck coefficient at one doping is where the Fermi level would lie over 0.5 eV beyond the gap, which wasn't calculated.", "The highest power factor is sought among the dopings of 10¹⁷ to 10²¹ per cm³ that give the coefficient the carriers' own sign, and leave the Fermi level within 0.5 eV of the gap. At 600 and 900 K it is still rising at one of those limits. At 600 and 900 K its coefficient is under 100 μV/K in size, so the carriers' own conduction of heat would leave a poor thermoelectric."]}, "run_times": {"this_property": ["r²SCAN single point, 2 runs (10 atoms): 4 s (25 k-points) and 25 s (144 k-points) on 4 vCPUs.", "r²SCAN single point with band energies, 4 runs (10 atoms, 25 k-points): from 5 s (bands at 4 k-points) to 11 s (bands at 49 k-points) on 4 vCPUs, summing to 29 s.", "r²SCAN+SOC single point with band energies, 6 runs (10 atoms, 25 k-points): from 22 s (bands at 61 k-points) to 3.8 min (bands at 82 k-points) on 16 vCPUs, summing to 11 min.", "r²SCAN+SOC single point with band energies (10 atoms, 25 k-points, bands at 6 k-points): 14 s on 4 vCPUs (AMD EPYC 9R45).", "Gaussian-process model of a hybrid's correction to the bands, 3 runs: 2 s each on 4 vCPUs (Intel Xeon), summing to 6 s.", "HSE06+SOC single point with band energies, 3 runs (10 atoms, 25 k-points, light settings): from 2.2 min (bands at 12 k-points) to 5.1 min (bands at 9 k-points) on 32 vCPUs (AMD EPYC), summing to 10 min.", "BoltzTraP2, band interpolation and Boltzmann transport, 3 runs (10 atoms, 22 bands): from 37 s (181 irreducible k-points) to 40 s (331 irreducible k-points) on 4 vCPUs (AMD EPYC), summing to 1.9 min.", "Together these used 8.6 vCPU-hours."]}}